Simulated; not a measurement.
{"formula": "C14H18Co2N2O14", "space_group": "P-1", "property": "electric field gradients and quadrupole couplings", "method": {"name": "r²SCAN+U+rVV10 (U = 2.3 eV on Co)", "program": "dft", "known_error": "In our tests on 74 crystals, none a known magnet or with a U, 83 quadrupole couplings lay typically 10% from the measured ones, but small ones can be far off, and in four salts with nearly degenerate d orbitals Fe's Mössbauer splittings were mostly 1.6 to 3 times too large."}, "notes": ["The gradients are for atoms at rest. Vzz is the tensor's principal value of largest size. A coupling is the size of eQVzz/h, for the isotope's tabulated quadrupole moment Q (Stone, IAEA, INDC(NDS)-0833, 2021). A site's number counts its element's sites in the structure's order.", "The gradients are those of the magnetic state, whose order, uneven filling of the orbitals or slight distortion can give a site a gradient or an asymmetry that the structure's symmetry forbids. Where it makes a site's atoms differ, the largest is given. An NQR line leaves out the hyperfine field of that order, which would split it.", "Our tests had no ²H, and no ¹⁴N in a molecule. Where water or a CH₃, NH₃ or NH₄ group turns, a measured coupling is an average, and can be far smaller.", "The remaining notes are on the crystal's structure and ground state.", "In our tests on oxides, the gap in r²SCAN with a U missed measured ones by 0.5 eV on average, and was about as often too wide as too narrow.", "r²SCAN+U+rVV10 can choose the wrong magnetic order, or give one to a crystal that really has none."], "caution": "Some of these results are doubtful; see the notes after them.", "structure": {"cell": {"a": 7.206, "b": 7.978, "c": 9.253, "alpha": 97.55, "beta": 102.08, "gamma": 115.59}, "sites": [["N", "2i", 0.172, 0.0648, 0.4412], ["H", "2i", 0.0002, 0.1914, 0.7257], ["H", "2i", 0.1883, 0.0243, 0.8906], ["H", "2i", 0.2214, 0.6876, 0.5294], ["H", "2i", 0.3132, 0.3119, 0.6179], ["H", "2i", 0.3142, 0.5904, 0.4192], ["H", "2i", 0.3358, 0.4942, 0.987], ["H", "2i", 0.3807, 0.844, 0.3376], ["H", "2i", 0.4187, 0.1695, 0.9969], ["H", "2i", 0.5072, 0.9177, 0.2154], ["Co", "2i", 0.3972, 0.1773, 0.3228], ["C", "2i", -0.0002, 0.893, 0.3761], ["C", "2i", 0.0886, 0.4176, 0.0986], ["C", "2i", 0.1024, 0.5804, 0.895], ["C", "2i", 0.1728, 0.1725, 0.5651], ["C", "2i", 0.1893, 0.4978, 0.9939], ["C", "2i", 0.187, 0.3238, 0.1954], ["C", "2i", 0.2092, 0.6605, 0.7796], ["O", "2i", 0.0967, 0.6689, 0.6608], ["O", "2i", 0.1228, 0.1468, 0.1511], ["O", "2i", 0.3339, 0.1081, 0.8899], ["O", "2i", 0.3472, 0.4254, 0.3135], ["O", "2i", 0.338, 0.7142, 0.479], ["O", "2i", 0.4096, 0.7106, 0.8106], ["O", "2i", 0.3965, 0.9205, 0.262]], "relaxed_in": "r²SCAN+U+rVV10 (U = 2.3 eV on Co)", "starting_structure": "a measured one from the Crystallography Open Database"}, "values": {"sites": {"N": {"Vzz_1e21_V_per_m2": -8.04, "asymmetry": 0.41, "isotope": "14N", "quadrupole_coupling_size_MHz": 3.97, "highest_NQR_line_MHz": 3.39}, "H1": {"Vzz_1e21_V_per_m2": 2.77, "asymmetry": 0.08, "isotope": "2H", "quadrupole_coupling_size_MHz": 0.191, "highest_NQR_line_MHz": 0.147}, "H2": {"Vzz_1e21_V_per_m2": 3.83, "asymmetry": 0.11, "isotope": "2H", "quadrupole_coupling_size_MHz": 0.265, "highest_NQR_line_MHz": 0.206}, "H3": {"Vzz_1e21_V_per_m2": 2.65, "asymmetry": 0.07, "isotope": "2H", "quadrupole_coupling_size_MHz": 0.183, "highest_NQR_line_MHz": 0.141}, "H4": {"Vzz_1e21_V_per_m2": 2.67, "asymmetry": 0.09, "isotope": "2H", "quadrupole_coupling_size_MHz": 0.184, "highest_NQR_line_MHz": 0.142}, "H5": {"Vzz_1e21_V_per_m2": 3.05, "asymmetry": 0.06, "isotope": "2H", "quadrupole_coupling_size_MHz": 0.211, "highest_NQR_line_MHz": 0.161}, "H6": {"Vzz_1e21_V_per_m2": 2.88, "asymmetry": 0.06, "isotope": "2H", "quadrupole_coupling_size_MHz": 0.199, "highest_NQR_line_MHz": 0.152}, "H7": {"Vzz_1e21_V_per_m2": 3.41, "asymmetry": 0.13, "isotope": "2H", "quadrupole_coupling_size_MHz": 0.236, "highest_NQR_line_MHz": 0.185}, "H8": {"Vzz_1e21_V_per_m2": 3.57, "asymmetry": 0.14, "isotope": "2H", "quadrupole_coupling_size_MHz": 0.247, "highest_NQR_line_MHz": 0.194}, "H9": {"Vzz_1e21_V_per_m2": 3.02, "asymmetry": 0.13, "isotope": "2H", "quadrupole_coupling_size_MHz": 0.209, "highest_NQR_line_MHz": 0.163}, "Co": {"Vzz_1e21_V_per_m2": 11.4, "asymmetry": 0.75, "Vzz_axis": "at 51° to its shortest bond (to O)", "isotope": "59Co", "quadrupole_coupling_size_MHz": 116, "highest_NQR_line_MHz": 23.4}, "C1": {"Vzz_1e21_V_per_m2": 3.02, "asymmetry": 0.82}, "C2": {"Vzz_1e21_V_per_m2": 2.51, "asymmetry": 0.38}, "C3": {"Vzz_1e21_V_per_m2": 2.44, "asymmetry": 0.3}, "C4": {"Vzz_1e21_V_per_m2": 3.06, "asymmetry": 0.83}, "C5": {"Vzz_1e21_V_per_m2": 2.93, "asymmetry": 0.08}, "C6": {"Vzz_1e21_V_per_m2": 3.89, "asymmetry": 0.32}, "C7": {"Vzz_1e21_V_per_m2": 3.59, "asymmetry": 0.36}, "O1": {"Vzz_1e21_V_per_m2": -12.7, "asymmetry": 0.45, "isotope": "17O", "quadrupole_coupling_size_MHz": 7.84, "highest_NQR_line_MHz": 2.27}, "O2": {"Vzz_1e21_V_per_m2": -10.7, "asymmetry": 0.62, "isotope": "17O", "quadrupole_coupling_size_MHz": 6.59, "highest_NQR_line_MHz": 1.86}, "O3": {"Vzz_1e21_V_per_m2": -14.1, "asymmetry": 0.77, "isotope": "17O", "quadrupole_coupling_size_MHz": 8.76, "highest_NQR_line_MHz": 2.4}, "O4": {"Vzz_1e21_V_per_m2": -9.57, "asymmetry": 0.96, "isotope": "17O", "quadrupole_coupling_size_MHz": 5.92, "highest_NQR_line_MHz": 1.58}, "O5": {"Vzz_1e21_V_per_m2": 9.7, "asymmetry": 0.97, "isotope": "17O", "quadrupole_coupling_size_MHz": 6.0, "highest_NQR_line_MHz": 1.6}, "O6": {"Vzz_1e21_V_per_m2": -10.6, "asymmetry": 1.0, "isotope": "17O", "quadrupole_coupling_size_MHz": 6.57, "highest_NQR_line_MHz": 1.74}, "O7": {"Vzz_1e21_V_per_m2": -13.2, "asymmetry": 0.7, "isotope": "17O", "quadrupole_coupling_size_MHz": 8.19, "highest_NQR_line_MHz": 2.28}}}, "ground_state": {"method": "r²SCAN+U+rVV10", "program": "dft", "energy_above_hull_meV_per_atom": 139, "magnetic_order": "antiferromagnetic"}, "notes_on_the_results": {"notes": ["By Löwdin's projections, Co's d orbitals hold 7.22 electrons, and dxy + dx²−y² − (dxz + dyz)/2 − dz² is +0.34, with z along the axis of Vzz. These counts move charge from anions to cations, so they compare only between sites with like neighbours, and to about 0.03 electron. A positive imbalance makes Vzz more positive, but uneven p orbitals, which aren't counted, often outweigh it.", "Where the asymmetry is near 1, Vzz's sign and axis say little.", "The remaining notes are on the crystal's structure and ground state.", "The electrons with a U may settle in several states, and this is the lowest that a search found in this cell."]}, "run_times": {"this_property": ["r²SCAN+U+rVV10 single point with electric field gradients (50 atoms, 100 k-points, spin-polarised): 4.9 min on 16 vCPUs (Intel Xeon).", "r²SCAN+U+rVV10 single point (50 atoms, 100 k-points, spin-polarised): 5.8 min on 16 vCPUs (Intel Xeon).", "Together these used 2.9 vCPU-hours."]}}